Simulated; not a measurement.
{"formula": "MgGa2SiN4", "space_group": "I-42m", "property": "point defect", "of": {"defect": "Tm on Mg's site"}, "method": {"name": "HSE06 supercell at one k-point, with the atoms held where r²SCAN left them after a search in PBEsol, and corrected for its size, with the 4f electrons of Tm held in the core, as many as Tm³⁺ has", "program": "VASP 6.6.1, with our DFT code for the band gap and the permittivities, and pydefect 0.10.1 for the correction", "known_error": "This sort of defect wasn't checked systematically, but donors' levels deeper than 0.1 eV were 0.3 eV from measured ones on average, and anion vacancies' 0.5 eV; any level at which the 4f shell of Tm gains or loses an electron is missing, and so is any charge that needs one."}, "notes": ["Charges from +1 to −1 were calculated, in a supercell of 80 atoms whose images lie 9.6 Å apart. There, at one mean-value k-point, away from Γ, VASP relaxed ten defect structures with PBEsol, and then, with r²SCAN, the best at each charge that the defect held. A relaxation stops, often at its first step in the second functional, once it is predicted to gain under 4 meV more in the first or 8 meV in the second, and that gain is counted. One that runs out of steps may have up to 50 meV left. The size correction (after Kumagai and Oba) uses a static permittivity of 8.8 to 9.5 by axis.", "Only the nearest neighbours are listed, so longer bonds may be left out.", "The remaining notes are on the crystal's structure and ground state.", "The gap in r²SCAN is typically 20 to 30% too narrow, by our tests."], "caution": "Some of these results are doubtful; see the notes after them.", "structure": {"cell": {"a": 4.538, "c": 8.505}, "sites": [["Mg", "2a", 0, 0, 0], ["Ga", "4d", 0, 0.5, 0.25], ["Si", "2b", 0, 0, 0.5], ["N", "8i", 0.2211, 0.2211, 0.3793]], "relaxed_in": "r²SCAN", "starting_structure": "a calculated one from the Alexandria database"}, "values": {"host_band_gap_eV": 4.19, "stable_charges": [1, 0], "transition_levels": [{"charges": "+1/0", "above_valence_band_eV": 4.15, "below_conduction_band_eV": 0.05, "kind": "shallow donor"}]}, "ground_state": {"method": "r²SCAN", "program": "our DFT code", "energy_above_hull_meV_per_atom": 29, "magnetic_order": "none"}, "notes_on_the_results": {"notes": ["VASP then ran HSE06 on two of the defect's structures and on the perfect cell, with the atoms held. Those are the states that were stable in r²SCAN or might become so, and the hybrid hasn't tested any other charge. The valence-band top is the perfect cell's highest level, moved by r²SCAN's step from its k-point to the true top, and the gap of 4.2 eV is HSE06's by our DFT code.", "As the Fermi level rises through the gap, the defect's charge goes from +1 to 0. (+1/0) is shallow: no deeper state of its electron was found, and a hydrogen-like model with a calculated band mass of 0.28 free-electron masses binds it by roughly 0.047 eV. No negative state was found to be stable in the gap.", "Counting from the valence-band top, the study from r²SCAN's energies, in the same gap, has (+1/0) shallow, about 0.047 eV from the conduction-band bottom by a hydrogen-like model.", "At a charge of +1, it has 4 N at 2.17 Å, where Mg had 4 N at 2.06 Å.", "In HSE06 some of the charge is in a band at a charge of 0, so that state is left out.", "The 4f electrons of Tm are held in the core, so any band edge, level or trapping that they would bring is left out. At a charge of −1 the extra electrons spread widely from each of the search's usual starting structures that settled in PBEsol, whose conduction band lies too low. So three distorted starting structures were relaxed again at a k-point where that band lies 0.91 eV higher. The lowest structure that kept those electrons localised was relaxed in r²SCAN at the usual k-point, and kept them there too.", "These further numbers aren't settled. A state at a charge of 0 isn't counted, since some of the charge is in a band. If it is counted, then by HSE06's own states, at +1 and 0, (+1/0) lies 0.26 eV inside the conduction band. The energy of so spread an electron depends on the cell. At its one k-point, the perfect crystal's lowest empty level lies 0.70 eV above the conduction-band bottom, and the electron gains up to 0.15 eV by exchange with itself.", "A shallow level's depth isn't the hybrid's own, since the model takes its mass and permittivity from the study in r²SCAN. HSE06 often makes so wide a gap too narrow, by a few tenths of an eV or, in the widest, by over 2 eV, so levels may lie further from one edge or both than is given, and one just inside the true gap may be missed."]}, "run_times": {"this_property": ["Our DFT code, r²SCAN single point (8 atoms, 5×5×5 k-mesh): 7 s on 4 vCPUs (AMD EPYC).", "Our DFT code, HSE06 single point with band energies (8 atoms, 75 k-points, bands at 3 k-points): 24 s on 16 vCPUs (AMD EPYC).", "Our DFT code, r²SCAN single point with band energies (8 atoms, 245 k-points, bands at 4 k-points): 8 s on 4 vCPUs (AMD EPYC).", "Our DFT code, r²SCAN DFPT Γ-point phonons, permittivity and Born charges with their ground state (8 atoms, 5×5×5 k-mesh, further k-points of its own for the field's response): 4 s on one H100 GPU.", "pydefect, finite-size charge corrections, 11 runs: 2 to 3 s each on 4 vCPUs, summing to 23 s.", "Its runs, timed or not, include those on the perfect crystal, and the semilocal search for the defect's structures."]}}